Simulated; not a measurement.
{"formula": "ScAlCO", "space_group": "R-3m", "property": "elastic stiffness", "method": {"name": "r²SCAN, from the stresses under strains of about 1% with the atoms relaxed, at 0 K", "program": "dft", "known_error": "In our tests of r²SCAN on semiconductors and insulators without moments, the bulk modulus was typically 6% from the measured one (167 crystals), and the shear modulus 4%, mostly too high (57)."}, "notes": ["The constants are the independent ones, in Voigt's notation, with x along a and y in the plane of a and b.", "The first three moduli are a polycrystal's, as Hill's means of Reuss's and Voigt's bounds, and they give the sound speeds and the Debye temperature. The hydrostatic bulk modulus is a single crystal's, in the limit of zero pressure. The minimum conductivity is Cahill's estimate of what vibrations alone would carry in the same solid fully disordered, at high temperature, and isn't the crystal's.", "An elastically stable crystal can still have unstable vibrations.", "The remaining notes are on the crystal's structure and ground state.", "A real form can lie above another if it is made at high pressure or temperature. DFT can also misrank two forms, as r²SCAN puts rutile above anatase, and hcp Co above bcc."], "structure": {"cell": {"a": 3.27, "c": 30.08}, "sites": [["Sc", "3a", 0, 0, 0], ["Sc", "3b", 0, 0, 0.5], ["Al", "6c", 0, 0, 0.2391], ["C", "6c", 0, 0, 0.1181], ["O", "6c", 0, 0, 0.3002]], "relaxed_in": "r²SCAN", "starting_structure": "a measured one from the Crystallography Open Database"}, "values": {"bulk_modulus_GPa": 185, "shear_modulus_GPa": 130, "young_modulus_GPa": 316, "poisson_ratio": 0.22, "elastically_stable": true, "elastic_constants_GPa": {"C11": 373, "C12": 82.5, "C13": 106, "C33": 330, "C44": 123, "C14": -2.2}, "density_g_per_cm3": 3.58, "hydrostatic_bulk_modulus_GPa": 185, "bulk_modulus_bounds_GPa": [185, 185], "shear_modulus_bounds_GPa": [129, 130], "universal_anisotropy_index": 0.05, "bulk_over_shear_modulus": 1.43, "young_moduli_along_x_y_z_GPa": [332, 332, 281], "linear_compressibilities_along_x_y_z_per_TPa": [1.75, 1.75, 1.9], "longitudinal_sound_speed_km_per_s": 10.0, "transverse_sound_speed_km_per_s": 6.02, "mean_sound_speed_km_per_s": 6.66, "debye_temperature_K": 876, "minimum_lattice_thermal_conductivity_W_per_m_K": 2.4}, "ground_state": {"method": "r²SCAN", "program": "dft", "energy_above_hull_meV_per_atom": 15, "magnetic_order": "none"}, "notes_on_the_results": {"notes": ["The remaining notes are on the crystal's structure and ground state.", "The crystal lies 15 meV per atom above another structure of this formula, one from the Materials Project in space group P6_3mc.", "At its size, the gap in r²SCAN is typically 20 to 40% too narrow, by our tests, and can be under half the real one."]}, "run_times": {"this_property": ["r²SCAN relaxation in a fixed cell for the elastic constants, 4 runs (8 atoms, 675 k-points): from 12 s (3 steps) to 15 s (4 steps) on 16 vCPUs (AMD EPYC), summing to 53 s."]}}